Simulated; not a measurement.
{"formula": "TaPd5Cu2", "space_group": "I4/mmm", "property": "electric field gradients and quadrupole couplings", "method": {"name": "r²SCAN", "program": "our DFT code", "known_error": "In our tests on 74 crystals, 83 quadrupole couplings of various elements lay typically 10% from the measured ones, and within 25% four times in five, though small ones can be far off."}, "notes": ["The gradients are for atoms at rest. Vzz is the tensor's principal value of largest size. A coupling is the size of eQVzz/h, for the isotope's tabulated quadrupole moment Q (Stone, IAEA, INDC(NDS)-0833, 2021). A site's number counts its element's sites in the structure's order.", "Spin–orbit coupling is left out, which can move the gradients at and beside Ta. In our tests it moved some heavy elements' by next to nothing, and Bi's in Bi₂Se₃ by over half."], "caution": "Some of these results are doubtful; see the notes after them.", "structure": {"cell": {"a": 3.961, "c": 14.518}, "sites": [["Ta", "2a", 0, 0, 0], ["Pd", "2b", 0, 0, 0.5], ["Pd", "8g", 0, 0.5, 0.1303], ["Cu", "4e", 0, 0, 0.2526]], "relaxed_in": "r²SCAN", "starting_structure": "a guess, made by putting other elements into another crystal's structure, and relaxing or resizing it with learned potentials"}, "values": {"sites": {"Ta": {"Vzz_1e21_V_per_m2": -7.11, "asymmetry": 0.0, "isotope": "181Ta", "quadrupole_coupling_size_MHz": 545, "highest_NQR_line_MHz": 117}, "Pd1": {"Vzz_1e21_V_per_m2": -11.0, "asymmetry": 0.0, "isotope": "105Pd", "quadrupole_coupling_size_MHz": 176, "highest_NQR_line_MHz": 52.8}, "Pd2": {"Vzz_1e21_V_per_m2": -6.41, "asymmetry": 0.27, "isotope": "105Pd", "quadrupole_coupling_size_MHz": 102, "highest_NQR_line_MHz": 30.3}, "Cu": {"Vzz_1e21_V_per_m2": -0.52, "asymmetry": 0.0, "Vzz_axis": "along c", "isotope": "63Cu", "quadrupole_coupling_size_MHz": 2.76, "highest_NQR_line_MHz": 1.38}}}, "ground_state": {"method": "r²SCAN", "program": "our DFT code", "energy_above_hull_meV_per_atom": 0, "magnetic_order": "none"}, "notes_on_the_results": {"notes": ["By Löwdin's projections, Cu's d orbitals hold 9.79 electrons, and dxy + dx²−y² − (dxz + dyz)/2 − dz² is +0.01, with z along the axis of Vzz. These counts move charge from anions to cations, so they compare only between sites with like neighbours, and to about 0.03 electron. A positive imbalance makes Vzz more positive, but uneven p orbitals, which aren't counted, often outweigh it.", "The gradient at Pd1 and Pd2 is what is left of large parts that cancel. In our repeats of gradients over 0.3 × 10²¹ V/m² that passed our other checks, our DFT code's and VASP's sizes differed by over a quarter at 3 of 36 sites of Pd and 12 of 55 of Pt.", "At Ta, Pd1 and Pd2, a coarser mesh of k-points may change the gradient by up to a quarter, or by 0.04 × 10²¹ V/m² where it is small."]}, "run_times": {"this_property": ["Our DFT code, r²SCAN single point with electric field gradients (8 atoms, 3,456 k-points): 21 s on 16 vCPUs (AMD EPYC).", "Our DFT code, r²SCAN single point with electric field gradients (8 atoms, 1,728 k-points): 36 s on 4 vCPUs (AMD EPYC).", "Our DFT code, r²SCAN single point (8 atoms, 800 k-points): 31 s on 4 vCPUs (AMD EPYC).", "Together these used 10 vCPU-minutes."]}}